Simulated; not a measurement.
{"title": "Selective deposition: binding and first reactions of SiMe₃Cl [chlorotrimethylsilane] on amorphous SiO₂ with 4.1 OH per nm²", "notation": "A star marks what is bound to the surface. Me is methyl.", "series": [{"series": "Selective deposition: SiMe₃Cl [chlorotrimethylsilane] on each surface", "what_changes": "the surface"}, {"series": "Selective deposition: each inhibitor on amorphous SiO₂ with 4.1 OH per nm²", "what_changes": "the inhibitor"}], "method": {"slab": "The slab was cut from a glass that the learned potential PET-MAD-S 1.6 quenched from the melt, and that r²SCAN+rVV10 relaxed to zero stress. Its lower part is held, and the cut bonds there are capped with H or OH. That potential chose which silanols to condense, and annealed the top, and r²SCAN+rVV10 then chose among several forms. For this record DFT relaxed all but the 34 held atoms of the slab's 101 (Si₂₉H₁₂O₆₀), in a periodic cell of 12.05 by 12.04 Å at 91° (1.45 nm²) that is 30 Å high.", "dft": "Plane-wave PAW DFT, with a cutoff of 540 eV (around which the plane waves fade out), the Γ point alone, Gaussian smearing of 0.01 eV and a dipole correction. Each gas is one molecule in a box, at the same cutoff. Structures were converged on r²SCAN+rVV10's own forces, to 0.03 eV/Å unless a doubt says otherwise, by our optimiser, in which a learned potential only chooses the next point. Each energy is then a single point with a search for lower electronic states, magnetic ones included. The values in HSE06-D3(BJ), optB88-vdW, rev-vdW-DF2 and ωB97M-V are such single points on r²SCAN+rVV10's structures, and not those methods' own minima or saddles.", "search_for_poses": "Poses of the whole molecule were proposed by the learned potential PET-MAD-S 1.6.0 and another learned potential, from 240 starts and by brief heating. DFT relaxed 7 of the lowest. The bound state is the lowest that stayed whole, of those and of the reactions' own starts, and a lower one may exist.", "search_for_reactions": "The sorts of reaction were chosen by rule, from the molecule's groups and the face's sites. Each was searched with the potential PET-MAD (PET-MAD-S 1.6, learned from r²SCAN without spin), with D3(BJ) added, from many docked starts at a few sites of each kind and from the lowest poses, by climbing from half-made bonds and by driving them. A second search with a learned potential proposed further paths. DFT followed the likeliest paths of the likeliest sorts, going by their tops and by how firmly their products are held. A product is its own path's, and a lower one may lie at another site. A saddle has a negative curvature in DFT, and was followed down on both sides. No barrier was searched for between the gas, the bound state and a path's own start. A lower path, or another reaction altogether, may exist.", "warnings": "The optimiser's points go through the program's interface for dynamics, which can warn of a trajectory's energy whenever the search jumps to an unrelated structure. A real change of electronic state at a given structure shows against its single point, and is then listed as a doubt.", "states": "All of these are r²SCAN+rVV10's, unless a key names another method. An atom's number is its place in the cell, and a bonded neighbour is any atom within about 1.3 times the sum of the covalent radii, which at a saddle can be a mere contact. Energies count from the surface before the step, with any arriving gas far away. An imaginary wavenumber is from DFT's curvature along a direction that the optimiser's model gave, so its size is a lower limit. A slab's gap and edges are those of the whole thin slab at its k-points, surface states and underside included, so they aren't the material's own. Where a molecule has no bound empty level, its LUMO is a state of its box. The dipole is the whole cell's, and is positive where its positive end is on top. Lists of vibrations hold the other atoms still, and so can give a smaller imaginary one. Positions are those of the molecule and the atoms that hold it, with the vacuum along +z."}, "known_errors": ["This method's transition states missed our check against measurements: r²SCAN+rVV10 put 18 of 19, mostly of small molecules on silicon and metals, lower against the gas than experiments do, and was off by 0.38 eV on average (76% of their mean size, or 3.7 decades in a rate at 250 °C), and rev-vdW-DF2 by 0.30 eV (59%). A second check judged r²SCAN+rVV10's mean errors by pass marks that we fixed beforehand. Its measurements are mostly of small molecules, and its desorptions mostly of weakly bound ones, near 200 K. The 55 free-energy barriers to desorption from metals were 22% off, mostly too high, which passes, but is no better than guessing one value for all (rev-vdW-DF2 was 30% off, mostly too low, and misses). Without Au and Ag r²SCAN+rVV10's error is 32%, which would miss. The 31 on bare oxides and graphite were 18% off, which passes (rev-vdW-DF2 was 29% off, and misses). The 20 prefactors of desorption were 1.5 decades off, mostly too high, which only just passes, but is no better than guessing one value for all. The 16 free-energy barriers to a first reaction on metals were 26% off, mostly too low, which misses (rev-vdW-DF2 was 26% off, mostly too low, and misses). The 14 free-energy barriers to a layer's decomposition on metals were 51% off, mostly too high, which misses, and is no better than guessing one value for all (rev-vdW-DF2 was 50% off, and misses). The worst was four times too high, in a perfect layer that left its fragments no free site, and 3 more layers gave no value. The 10 chances that a precursor reacts at a collision were 4.2 decades off, too high in 8, which misses, and is no better than guessing one value for all (rev-vdW-DF2 was 4.0 decades off, too high in 8, and misses). About half of those references are our estimates from the dose that saturates a face, whereas the calculation is for its best site. The 12 chances that H₂ or CH₄ reacts at a collision with a metal were 1.6 decades off, too high in 12, which passes (rev-vdW-DF2 was 1.0 decades off, too high in 10, and passes). The 43 full layers' densities were 27% off, which misses. On metals the outcome was right for 42 of 43 molecules that react on heating, and 18 of 27 that leave whole, which misses. Another 5 of its slowest cases hadn't ended. No rate was checked for a precursor of Mo, Ru or Hf, on a native oxide, or for any precursor on a layer.", "In r²SCAN+rVV10, 39 bound states moved by 0.02 eV on average (1% of the binding), and by 0.2 eV at most. The tops of 34 fastest reactions moved by 0.11 eV (11% of the barrier): four were lower by 0.1 to 0.5 eV, and three were higher, the worst by 0.8 and 1.2 eV. Once a slower reaction's top fell by 0.5 eV, which made it the fastest. Both searches share their potentials and their rules for sites, so they can miss the same path.", "Outside the rates, energies are electronic ones, extrapolated to no smearing, with no zero-point, thermal or entropy terms and no spin–orbit coupling. They hold for this slab and coverage, and the slab's size wasn't varied for this case.", "The face is one ideal slab, without steps, defects or impurities other than any that its description names, and it carries one such molecule in each cell.", "These are calculated steps on ideal slabs, and no forecast of whether or where a film grows, even where the methods agree. A rule that we built on such steps called 22 of 50 published cases of selective deposition rightly (44%), where always saying “no selectivity” gets 25.", "The SiO₂ slab isn't in its lowest form. The values here count from the slab as it was prepared, unless they say otherwise."], "doubts": ["This is one patch of 1.5 nm² of one glass, whose sites differ from each other and from other patches'. It has strained small rings, and hollows about 5 Å deep."], "binding": {"value": {"quantity": "adsorption energy, which is negative where it binds. With its sign turned it's the barrier to desorption, if none lies in the way of adsorption", "eV": {"r²SCAN+rVV10": -0.83, "HSE06-D3(BJ)": -0.99, "optB88-vdW": -1.07, "rev-vdW-DF2": -0.82, "ωB97M-V": -0.87}, "agreement": "The slab's 5 methods with dispersion agree on the sign, and span 0.25 eV, or 30% of r²SCAN+rVV10's value."}, "relaxed_poses_above_the_lowest_in_r²SCAN+rVV10_eV": "0.00, 0.00, 0.00, 0.05, 0.05, 0.25, 0.30. These are the relaxations' own energies, before any search for a lower magnetic state.", "held_by": "2 hydrogen bonds between its Cl and the face's H", "shortest_distances_Å": {"its Cl to the face's H": 2.21}, "its_most_stretched_bond": "Si–Cl, by 3%", "states": {"the surface alone": {"bonded_neighbours_Å": {"H93": "O92 0.96", "H101": "O100 0.96"}, "bader_charges_e": {"H93": 0.61, "H101": 0.62}, "gap_eV": {"r²SCAN+rVV10": 6.22, "HSE06-D3(BJ)": 7.34}, "band_edges_from_the_vacuum_eV": {"r²SCAN+rVV10": {"highest_filled": -8.15, "lowest_empty": -1.93}, "HSE06-D3(BJ)": {"highest_filled": -9.09, "lowest_empty": -1.75}}, "dipole_e_Å": -0.49}, "the free molecule": {"bonded_neighbours_Å": {"Cl115": "Si102 2.08"}, "bader_charges_e": {"Cl115": -0.81}, "homo_lumo_gap_eV": {"r²SCAN+rVV10": 7.09, "HSE06-D3(BJ)": 7.36}}, "the bound molecule": {"bonded_neighbours_Å": {"H93": "O92 0.96", "H101": "O100 0.97", "Cl115": "Si102 2.15"}, "bader_charges_e": {"H93": 0.62, "H101": 0.63, "Cl115": -0.79, "sum over the atoms from the gas": 0.06}, "gap_eV": {"r²SCAN+rVV10": 6.03, "HSE06-D3(BJ)": 6.88}, "dipole_e_Å": -0.47}}, "vibrations": {"method": "r²SCAN+rVV10, harmonic, with imaginary wavenumbers written as negative", "moving_atoms": "C3H9ClSi", "zero_point_energy_less_the_reactants_eV": 0.02, "wavenumbers_per_cm": [3122, 3117, 3114, 3108, 3104, 3098, 3025, 3024, 3019, 1454, 1447, 1442, 1437, 1430, 1428, 1284, 1276, 1269, 871, 868, 848, 775, 766, 702, 693, 679, 632, 415, 235, 230, 226, 204, 184, 180, 175, 159, 93, 84, 53, 44, 26, 20]}, "positions_Å": "O92 11.06 12.81 15.80; H93 11.72 13.50 15.88; O100 10.91 17.40 15.86; H101 11.65 16.77 15.91; Si102 15.21 15.80 16.16; C103 16.15 16.19 14.61; H104 17.19 16.40 14.88; H105 16.14 15.36 13.91; H106 15.75 17.07 14.11; C107 15.83 14.32 17.06; H108 16.86 14.49 17.39; H109 15.21 14.10 17.94; H110 15.84 13.44 16.41; C111 14.97 17.30 17.22; H112 14.37 17.08 18.11; H113 15.94 17.68 17.55; H114 14.48 18.11 16.66; Cl115 13.22 15.26 15.52"}, "reactions": [{"sort": "exchange of its Cl with the face's O–H", "equation": "O–H* + SiMe₃Cl → O–SiMe₃* + HCl", "reacting_bonds": {"where_the_path's_search_began": "at an OH bonded to one Si, whose proton is passed on by an OH bonded to one Si", "bonds_to_form": ["H97–Cl115", "Si102–O98", "H99–O96"], "bonds_to_break": ["O96–H97", "Si102–Cl115", "O98–H99"]}, "outcome": "One saddle was found on the path.", "values": [{"quantity": "barrier, from the bound molecule to the highest saddle", "eV": {"r²SCAN+rVV10": 1.37, "HSE06-D3(BJ)": 1.56, "optB88-vdW": 1.54, "rev-vdW-DF2": 1.41, "ωB97M-V": 1.46}, "agreement": "The slab's 5 methods with dispersion span 0.19 eV, or 14% of r²SCAN+rVV10's value."}, {"quantity": "energy of the highest saddle, from the reactants apart", "eV": {"r²SCAN+rVV10": 0.54, "HSE06-D3(BJ)": 0.58, "optB88-vdW": 0.47, "rev-vdW-DF2": 0.59, "ωB97M-V": 0.58}, "agreement": "The slab's 5 methods with dispersion agree on the sign, and span 0.12 eV, or 22% of r²SCAN+rVV10's value."}, {"quantity": "reaction energy with all the products on the surface, from the reactants apart", "eV": {"r²SCAN+rVV10": -0.65, "HSE06-D3(BJ)": -0.66, "optB88-vdW": -0.76, "rev-vdW-DF2": -0.58, "ωB97M-V": -0.61}, "agreement": "The slab's 5 methods with dispersion agree on the sign, and span 0.18 eV, or 28% of r²SCAN+rVV10's value."}, {"quantity": "reaction energy with the by-product in the gas, from the reactants apart", "eV": {"r²SCAN+rVV10": -0.28, "HSE06-D3(BJ)": -0.32, "optB88-vdW": -0.4, "rev-vdW-DF2": -0.27, "ωB97M-V": -0.34}, "agreement": "The slab's 5 methods with dispersion agree on the sign, and span 0.13 eV, or 46% of r²SCAN+rVV10's value."}, {"quantity": "desorption energy of the by-product, which includes the surface's relaxation afterwards, with no barrier searched for", "eV": {"r²SCAN+rVV10": 0.37, "HSE06-D3(BJ)": 0.34, "optB88-vdW": 0.36, "rev-vdW-DF2": 0.32, "ωB97M-V": 0.28}, "agreement": "The slab's 5 methods with dispersion agree on the sign, and span 0.09 eV, or 24% of r²SCAN+rVV10's value."}], "states": [{"state": "the path's start", "is": "a minimum", "energy_eV": -0.51, "lengths_Å": {"H97–Cl115": 2.91, "Si102–O98": 3.68, "H99–O96": 1.67, "O96–H97": 0.97, "Si102–Cl115": 2.12, "O98–H99": 0.98}, "bonded_neighbours_Å": {"O96": "H97 0.97, Si72 1.63", "H97": "O96 0.97", "O98": "H99 0.98, Si74 1.60", "H99": "O98 0.98", "Si102": "C103 1.85, C111 1.85, C107 1.86, Cl115 2.12", "Cl115": "Si102 2.12"}, "bader_charges_e": {"O96": -1.46, "H97": 0.64, "O98": -1.5, "H99": 0.66, "Si102": 2.94, "Cl115": -0.79, "sum over the atoms from the gas": 0.04}, "gap_eV": {"r²SCAN+rVV10": 6.04, "HSE06-D3(BJ)": 6.88}, "dipole_e_Å": -0.05}, {"state": "the saddle", "is": "a saddle", "energy_eV": 0.54, "lengths_Å": {"H97–Cl115": 2.11, "Si102–O98": 2.06, "H99–O96": 1.52, "O96–H97": 0.98, "Si102–Cl115": 2.56, "O98–H99": 1.01}, "angles_deg": {"O96–H97–Cl115": 148, "Si102–Cl115–H97": 91, "Cl115–Si102–O98": 75, "H99–O98–Si102": 112, "H97–O96–H99": 90, "O98–H99–O96": 164}, "imaginary_wavenumber_per_cm": 127, "bonded_neighbours_Å": {"O96": "H97 0.98, Si72 1.63", "H97": "O96 0.98", "O98": "H99 1.01, Si74 1.65, Si102 2.06", "H99": "O98 1.01", "Si102": "C103 1.85, C111 1.87, C107 1.88, O98 2.06, Cl115 2.56", "Cl115": "Si102 2.56"}, "bader_charges_e": {"O96": -1.46, "H97": 0.62, "O98": -1.54, "H99": 0.67, "Si102": 2.9, "Cl115": -0.73}, "gap_eV": {"r²SCAN+rVV10": 5.42, "HSE06-D3(BJ)": 6.23}, "dipole_e_Å": -0.36}, {"state": "the path's end", "is": "a minimum", "energy_eV": -0.65, "lengths_Å": {"H97–Cl115": 1.34, "Si102–O98": 1.69, "H99–O96": 0.98, "O96–H97": 1.62, "Si102–Cl115": 4.05, "O98–H99": 1.66}, "bonded_neighbours_Å": {"O96": "H99 0.98, Si72 1.63", "H97": "Cl115 1.34", "O98": "Si74 1.61, Si102 1.69", "H99": "O96 0.98", "Si102": "O98 1.69, C103 1.86, C107 1.86, C111 1.86", "Cl115": "H97 1.34"}, "bader_charges_e": {"O96": -1.47, "H97": 0.44, "O98": -1.67, "H99": 0.66, "Si102": 3.04, "Cl115": -0.46}, "gap_eV": {"r²SCAN+rVV10": 5.87, "HSE06-D3(BJ)": 6.75}, "dipole_e_Å": -0.3}, {"state": "the surface after the step", "is": "a minimum", "lengths_Å": {"Si102–O98": 1.69, "H99–O96": 0.98, "O98–H99": 1.68}, "bonded_neighbours_Å": {"O96": "H99 0.98, Si72 1.61", "O98": "Si74 1.61, Si102 1.69", "H99": "O96 0.98", "Si102": "O98 1.69, C103 1.85, C107 1.86, C111 1.86"}, "bader_charges_e": {"O96": -1.5, "O98": -1.67, "H99": 0.66, "Si102": 3.04}, "gap_eV": {"r²SCAN+rVV10": 5.92, "HSE06-D3(BJ)": 6.8}, "band_edges_from_the_vacuum_eV": {"r²SCAN+rVV10": {"highest_filled": -7.54, "lowest_empty": -1.62}, "HSE06-D3(BJ)": {"highest_filled": -8.21, "lowest_empty": -1.41}}, "dipole_e_Å": -0.25}, {"state": "the leaving gas", "is": "a molecule of HCl", "lengths_Å": {"H97–Cl115": 1.28}, "bonded_neighbours_Å": {"H97": "Cl115 1.28", "Cl115": "H97 1.28"}, "bader_charges_e": {"H97": 0.29, "Cl115": -0.29}, "homo_lumo_gap_eV": {"r²SCAN+rVV10": 7.77, "HSE06-D3(BJ)": 8.29}}], "vibrations_at_its_top": {"method": "r²SCAN+rVV10, harmonic, with imaginary wavenumbers written as negative", "moving_atoms": "C3H12ClOSi", "zero_point_energy_less_the_reactants_eV": 0.01, "wavenumbers_per_cm": [3522, 3328, 3138, 3135, 3130, 3107, 3094, 3087, 3027, 3021, 3010, 2820, 1466, 1458, 1449, 1447, 1444, 1434, 1349, 1284, 1277, 1265, 1127, 893, 883, 861, 847, 803, 799, 773, 725, 692, 677, 670, 621, 480, 442, 334, 332, 321, 276, 244, 235, 217, 208, 197, 149, 143, 109, 99, 67, 46, 24, -131]}, "positions_Å": {"the saddle": "Si72 8.20 6.41 14.76; Si74 7.38 1.80 14.80; O96 8.04 5.05 15.64; H97 8.82 4.78 16.17; O98 7.23 2.73 16.15; H99 7.39 3.71 15.93; Si102 7.61 2.33 18.13; C103 6.77 3.89 18.67; H104 6.40 3.73 19.69; H105 7.46 4.73 18.69; H106 5.92 4.15 18.04; C107 8.77 1.72 19.48; H108 9.41 0.91 19.13; H109 9.40 2.51 19.88; H110 8.14 1.32 20.28; C111 6.51 0.84 17.92; H112 7.03 0.01 17.43; H113 6.24 0.48 18.92; H114 5.60 1.03 17.36; Cl115 9.83 3.24 17.22", "the surface after the step": "Si72 8.28 6.34 14.70; Si74 7.39 1.85 14.85; O96 8.57 4.97 15.52; O98 7.19 2.82 16.12; H99 7.92 4.29 15.73; Si102 6.07 2.92 17.38; C103 6.46 4.53 18.23; H104 5.80 4.68 19.08; H105 7.49 4.55 18.59; H106 6.33 5.38 17.55; C107 6.35 1.45 18.49; H108 6.16 0.52 17.95; H109 7.37 1.43 18.86; H110 5.67 1.48 19.35; C111 4.37 2.92 16.65; H112 4.16 1.98 16.13; H113 3.62 3.04 17.43; H114 4.24 3.74 15.94"}}], "rates": {"about": "Rates are by transition-state theory, from each named method's energies on r²SCAN+rVV10's structures, with a value for each temperature. The spread is the range of the methods' logarithms. rev-vdW-DF2 and optB88-vdW are close kin, so their agreement shows little. Gases are ideal, with their translation, rigid rotation, symmetry number and spin. Calculated vibrations are r²SCAN+rVV10's harmonic ones, of the whole molecule and of the surface's light atoms that it engages. A small imaginary one counts as real, and any under 50 cm⁻¹ is raised to that. Every site is taken to cover 0.2 nm², to match the calculated one, to ignore its neighbours and to trap each molecule that strikes it while it's empty. Desorption follows from that by detailed balance. “At once” marks a constant over kT/h, about 10¹³ s⁻¹, where this theory fails and no spread is given. A reaction's rate is how fast an unreacted site is converted for good, if that were its only reaction. A product can fall back until its by-product leaves, or until a further step uses it up, which is assumed to take a second. Only the time that a site spends unreacted is counted, so a rate can exceed that step's. The rate includes the wait for a molecule, so it can't exceed the collisions, and methods that all reach that limit may still differ on the barrier. Tunnelling, other conformers and a weakly bound molecule's free gliding are left out, so the spread isn't the whole error. These are single steps on an ideal face, and not rates of growth.", "celsius": [150, 250, 350, 450], "gas_pressure_Pa": 10, "log10_collisions_with_a_site_per_second": [4.4, 4.3, 4.3, 4.3], "the_whole_molecule": {"vibrations": "calculated", "entropy_of_adsorption_J_per_mol_K_at_250_C_and_1_bar": -155, "desorption": {"log10_prefactor_per_second_at_250_C": 16.2, "arrhenius_activation_energy_eV_at_250_C": {"r²SCAN+rVV10": 0.72, "rev-vdW-DF2": 0.71, "optB88-vdW": 0.96, "HSE06-D3(BJ)": 0.87, "ωB97M-V": 0.76}, "log10_rate_constant_per_second": {"r²SCAN+rVV10": [7.6, 9.3, 10.4, 11.2], "rev-vdW-DF2": [7.8, 9.4, 10.5, 11.2], "optB88-vdW": [4.8, 7.0, 8.5, 9.5], "HSE06-D3(BJ)": [5.8, 7.8, 9.2, 10.1], "ωB97M-V": [7.1, 8.9, 10.1, 10.9], "spread": [3.0, 2.4, 2.0, 1.7]}}, "log10_share_of_sites_taken_if_it_did_not_react": {"r²SCAN+rVV10": [-3.2, -4.9, -6.1, -6.9], "rev-vdW-DF2": [-3.4, -5.1, -6.2, -7.0], "optB88-vdW": [-0.6, -2.7, -4.2, -5.2], "HSE06-D3(BJ)": [-1.4, -3.5, -4.8, -5.8], "ωB97M-V": [-2.7, -4.6, -5.8, -6.6], "spread": [2.8, 2.4, 2.0, 1.8]}}, "reactions": [{"equation": "O–H* + SiMe₃Cl → O–SiMe₃* + HCl", "vibrations": "calculated", "over_its_transition_state_from_the_bound_molecule": {"log10_prefactor_per_second_at_250_C": 11.3, "arrhenius_activation_energy_eV_at_250_C": {"r²SCAN+rVV10": 1.34, "rev-vdW-DF2": 1.38, "optB88-vdW": 1.5, "HSE06-D3(BJ)": 1.53, "ωB97M-V": 1.42}, "log10_rate_constant_per_second": {"r²SCAN+rVV10": [-4.6, -1.6, 0.5, 2.0], "rev-vdW-DF2": [-5.1, -2.0, 0.2, 1.7], "optB88-vdW": [-6.6, -3.2, -0.8, 0.8], "HSE06-D3(BJ)": [-6.9, -3.4, -1.1, 0.6], "ωB97M-V": [-5.6, -2.4, -0.2, 1.4], "spread": [2.3, 1.8, 1.6, 1.4]}}, "log10_reverse_rate_constant_per_second": {"r²SCAN+rVV10": [-3.5, -0.7, 1.3, 2.7], "rev-vdW-DF2": [-3.3, -0.5, 1.4, 2.8], "optB88-vdW": [-4.0, -1.0, 1.0, 2.4], "HSE06-D3(BJ)": [-4.1, -1.2, 0.8, 2.3], "ωB97M-V": [-3.6, -0.8, 1.2, 2.6], "spread": [0.8, 0.7, 0.6, 0.5]}, "desorption_of_its_by_product": {"log10_prefactor_per_second_at_250_C": 15.3, "arrhenius_activation_energy_eV_at_250_C": {"r²SCAN+rVV10": 0.3, "rev-vdW-DF2": 0.25, "optB88-vdW": 0.3, "HSE06-D3(BJ)": 0.28}, "log10_rate_constant_per_second": {"r²SCAN+rVV10": [11.7, 12.4, 12.9, "at once"], "rev-vdW-DF2": [12.4, 13.0, "at once", "at once"], "optB88-vdW": [11.8, 12.5, 13.0, "at once"], "HSE06-D3(BJ)": [12.0, 12.7, 13.1, "at once"], "ωB97M-V": [12.8, "at once", "at once", "at once"], "spread": [1.1, null, null, null]}}, "log10_chance_that_a_colliding_molecule_reacts_before_it_leaves": {"r²SCAN+rVV10": [-12.2, -10.9, -9.9, -9.2], "rev-vdW-DF2": [-12.8, -11.4, -10.3, -9.5], "optB88-vdW": [-11.4, -10.2, -9.3, -8.7], "HSE06-D3(BJ)": [-12.7, -11.3, -10.2, -9.5], "ωB97M-V": [-12.8, -11.3, -10.2, -9.5], "spread": [1.4, 1.2, 1.0, 0.8]}, "log10_rate_per_site_per_second": {"r²SCAN+rVV10": [-7.8, -6.5, -5.6, -4.9], "rev-vdW-DF2": [-8.5, -7.0, -6.0, -5.3], "optB88-vdW": [-7.1, -5.8, -5.0, -4.4], "HSE06-D3(BJ)": [-8.4, -6.9, -5.9, -5.2], "ωB97M-V": [-8.4, -6.9, -5.9, -5.2], "spread": [1.4, 1.2, 1.0, 0.9]}}]}, "run_times": ["placing of the adsorbate's starts, by geometry alone: 3 s on 4 vCPUs (AMD EPYC).", "relaxations with a learned potential, and not DFT, 2 runs (115 atoms): 3 to 50 s each on one shared H100.", "anneals by molecular dynamics, and relaxations with a learned potential, and not DFT, 2 runs (113 to 115 atoms): 33 to 71 s each on one shared H100.", "search for poses with the learned potential PET-MAD-S 1.6.0 and D3 (115 atoms): 1,953 s on 16 vCPUs (AMD EPYC).", "r²SCAN+rVV10 relaxation, with the learned potential PET-MAD choosing the steps, 12 runs (101 to 115 atoms): 36 to 141 s each on 16 vCPUs (AMD EPYC).", "r²SCAN+rVV10 single point, with a search for lower electronic states, 9 runs (101 to 115 atoms): 41 to 56 s each on 16 vCPUs (AMD EPYC).", "r²SCAN+rVV10 relaxation of a molecule in the DFT code, with the learned potential PET-MAD choosing the steps, 2 runs (2 to 14 atoms): 16 to 21 s each on 8 vCPUs (AMD EPYC).", "r²SCAN+rVV10 single point of a molecule in the DFT code, with a search for lower electronic states, 2 runs (2 to 14 atoms): 16 to 29 s each on 8 vCPUs (AMD EPYC).", "search for the step's paths with the learned potential PET-MAD and D3(BJ) (115 atoms): 3,864 s on 16 vCPUs (AMD EPYC).", "first guesses at the step's saddles with the learned potential PET-MAD and D3(BJ) (115 atoms): 553 s on 16 vCPUs (AMD EPYC).", "searches for saddles and their ends with a learned potential, and not DFT, 3 runs (115 atoms): 46 to 208 s each on one shared H100.", "turning groups about their bonds, with no energies: 2 s on 4 vCPUs (Intel Xeon).", "checks of the proposed structures with the learned potential PET-MAD and D3(BJ) (115 atoms): 150 s on 8 vCPUs (AMD EPYC).", "r²SCAN+rVV10 search for saddles and their ends in the DFT code, with the learned potential PET-MAD choosing the steps (115 atoms): 1,069 s on 16 vCPUs (AMD EPYC).", "rev-vdW-DF2 single point of a molecule in the DFT code, with a search for lower electronic states, 2 runs (2 to 14 atoms): 25 to 43 s each on 8 vCPUs (Intel Xeon).", "optB88-vdW single point of a molecule in the DFT code, with a search for lower electronic states, 2 runs (2 to 14 atoms): 15 to 30 s each on 8 vCPUs (AMD EPYC).", "HSE06-D3(BJ) single point of a molecule in the DFT code, with a search for lower electronic states, 2 runs (2 to 14 atoms): 20 to 27 s each on 8 vCPUs (AMD EPYC, Intel Xeon).", "ωB97M-V single point of a molecule in the DFT code, with a search for lower electronic states, 2 runs (2 to 14 atoms): 64 to 179 s each on 8 vCPUs (Intel Xeon).", "rev-vdW-DF2 single point, with a search for lower electronic states, 2 runs (101 to 115 atoms): 30 to 36 s each on 16 vCPUs (AMD EPYC).", "optB88-vdW single point, with a search for lower electronic states, 2 runs (101 to 115 atoms): 28 to 39 s each on 16 vCPUs (AMD EPYC).", "HSE06-D3(BJ) single point, with a search for lower electronic states, 2 runs (101 to 115 atoms): 13 to 16 s each on one H200.", "ωB97M-V single point, with a search for lower electronic states, 2 runs (101 to 115 atoms): 26 to 32 s each on one H200.", "rev-vdW-DF2 single points on 4 structures in the DFT code, with a search for lower electronic states (115 atoms): 143 s on 16 vCPUs (AMD EPYC).", "optB88-vdW single points on 4 structures in the DFT code, with a search for lower electronic states (115 atoms): 157 s on 16 vCPUs (AMD EPYC).", "HSE06-D3(BJ) single points on 4 structures in the DFT code, with a search for lower electronic states (115 atoms): 69 s on one H200.", "ωB97M-V single points on 4 structures in the DFT code, with a search for lower electronic states (115 atoms): 96 s on one H200.", "r²SCAN+rVV10 force constants by finite differences in the DFT code, 9 runs (101 to 115 atoms): 179 to 697 s each on 16 vCPUs (AMD EPYC).", "r²SCAN+rVV10 force constants by finite differences in the DFT code, 2 runs (2 to 14 atoms): 64 to 644 s each on 8 vCPUs (AMD EPYC, Intel Xeon)."]}